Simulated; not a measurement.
{"formula": "BaCaZn2", "space_group": "Amm2", "property": "plasma frequency and Fermi velocity", "method": {"name": "r²SCAN", "program": "The DFT code and BoltzTraP2 26.3.1", "known_error": "In our tests on 28 metals, its plasma frequencies missed the measured ones by 13% in the median and were mostly too high, most of all in the magnets Fe and FeSn, at 1.7 and 2.6 times the measured."}, "notes": ["BoltzTraP2 interpolated the bands from 688 irreducible k-points. The sums over the Fermi surface are at 300 K, without spin–orbit coupling. The plasma frequency is Drude's, unscreened. All electrons are taken to have one mean free path λ, which isn't calculated. Correlations that make electrons heavier are left out.", "These are the figures of the magnetic order that is given, and can change much with that order."], "caution": "The crystal's structure or ground state is in some doubt; see the notes after the results.", "structure": {"cell": {"a": 4.599, "b": 4.642, "c": 11.74}, "sites": [["Ba", "2a", 0, 0, 0], ["Ca", "2b", 0.5, 0, 0.2837], ["Zn", "2a", 0, 0, 0.7098], ["Zn", "2b", 0.5, 0, 0.6116]], "relaxed_in": "r²SCAN", "starting_structure": "a calculated one from the Alexandria database"}, "values": {"plasma_frequency_eV": 3.41, "rms_fermi_velocity_1e5_m_per_s": 4.41, "resistivity_times_mean_free_path_1e-16_ohm_m2": 20.9, "lowest_plasma_frequency_eV": 1.78, "highest_plasma_frequency_eV": 4.02, "resistivity_times_mean_free_path_along_best_axis_1e-16_ohm_m2": 14.3, "resistivity_times_mean_free_path_along_worst_axis_1e-16_ohm_m2": 73.0, "spin_polarisation_of_current_percent": 4}, "ground_state": {"method": "r²SCAN", "program": "dft", "energy_above_hull_meV_per_atom": 54, "magnetic_order": "ferromagnetic", "kind_of_order_is_decided_in_this_method": false}, "notes_on_the_results": {"notes": ["The plasma frequency is 4.02 eV along b, 3.95 along a and 1.78 along c, with a root mean square of 3.41.", "The resistivity times λ is 14.3 × 10⁻¹⁶ Ω m² along b, 16.7 along a and 73.0 along c, with a harmonic mean of 20.9.", "The mean plasma frequency is 2.46 eV for the majority spin and 2.37 eV for the minority spin, which add in squares. In these sums the two spins have 0.40 and 0.32 states per eV and atom, with root-mean-square velocities of 4.27 and 4.57 × 10⁵ m/s. With one relaxation time, the current's spin polarisation is 4%, in favour of the majority spin.", "The remaining notes are on the crystal's structure and ground state.", "The magnetic order is undecided, since no order with opposed spins was tried. DFT often gives a metal weak moments that the real one lacks, so this one's may not be real."]}, "run_times": {"this_property": ["r²SCAN single point with band energies, 5 runs (4 atoms, 1,600 k-points, spin-polarised): from 37 s (bands at 112 k-points) to 78 s (bands at 320 k-points) on 16 vCPUs (Intel Xeon), summing to 4.9 min.", "BoltzTraP2, band interpolation and Boltzmann transport, 3 runs (4 atoms, 8 bands): from 7 s (112 irreducible k-points) to 8 s (688 irreducible k-points) on 4 vCPUs (Intel Xeon), summing to 22 s.", "Together these used 80 vCPU-minutes."]}}